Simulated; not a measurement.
{"formula": "FrK4I5", "space_group": "Immm", "property": "spin–orbit splittings at the band edges", "method": {"name": "r²SCAN with spin–orbit coupling", "program": "dft", "known_error": "In our tests on 11 semiconductors with no atom heavier than tellurium, r²SCAN's split-off energies were typically 5% under the measured ones (in Carrier and Wei, arXiv:cond-mat/0403409), while its gaps are usually too narrow, and its spin splittings have had only one test against measurement (Sakano et al., arXiv:1205.3005)."}, "notes": ["The bands, and so the gap, were made self-consistent with spin–orbit coupling, with no atom moved.", "The crystal has an inversion, which with time reversal keeps every level twofold, so no band's spins are split.", "The remaining notes are on the crystal's structure and ground state.", "Nearly all the compounds of Fr from which the hull is built are copies of like elements' compounds, so a missing competing phase is likelier than usual.", "The gap of a halide in r²SCAN+rVV10 is typically 25 to 35% too narrow, by our tests.", "With spin–orbit coupling a gap in r²SCAN+rVV10 is usually too narrow, so it needn't be nearer the real one than the gap without."], "caution": "Some of these results are doubtful; see the notes after them.", "values": {"r²SCAN_gap_without_the_coupling_eV": 4.42, "r²SCAN_gap_with_the_coupling_eV": 4.11, "valence_top_at": "Γ", "conduction_bottom_at": "Γ", "valence_spin_splitting_meV": 0, "valence_spin_splitting_coefficient_α_eV_Å": 0, "conduction_spin_splitting_meV": 0, "conduction_spin_splitting_coefficient_α_eV_Å": 0}, "structure": {"cell": {"a": 5.027, "b": 7.269, "c": 25.527}, "sites": [["Fr", "2a", 0, 0, 0], ["K", "4i", 0, 0, 0.2066], ["K", "4i", 0, 0, 0.3982], ["I", "2d", 0.5, 0, 0.5], ["I", "4j", 0.5, 0, 0.113], ["I", "4j", 0.5, 0, 0.3024]], "relaxed_in": "r²SCAN+rVV10", "starting_structure": "a guess, made by putting other elements into another crystal's structure, with its cell estimated from like compounds, by learned potentials and a fit to DFT's volumes"}, "ground_state": {"method": "r²SCAN+rVV10", "program": "dft", "energy_above_hull_meV_per_atom": 31, "magnetic_order": "none"}, "notes_on_the_results": {"notes": ["Without the coupling, the valence edge at Γ has three levels within 38 meV. With it, the second pair of levels there lies 2.4 meV lower than the first, and the third 265 meV lower. The closest fit to one threefold level has a split-off energy of 262 meV. That doesn't count as a value, since without the coupling another level lies only 87 meV beyond them, and may be among those pairs.", "Without the coupling, the conduction edge isn't a threefold level that lies clear of the other bands, so it gets no split-off energy."]}, "run_times": {"this_property": ["r²SCAN single point, 2 runs (10 atoms): 27 s (25 k-points) and 50 s (96 k-points) on 4 vCPUs (Intel Xeon).", "r²SCAN single point with band energies, 2 runs (10 atoms, 25 k-points): 32 s (bands at 10 k-points) and 49 s (bands at 36 k-points) on 4 vCPUs (Intel Xeon).", "r²SCAN+SOC single point with band energies (10 atoms, 25 k-points, with a search for the band edges over many further k-points): 6.2 min on 16 vCPUs (Intel Xeon).", "Together these used 1.8 vCPU-hours."]}}